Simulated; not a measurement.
{"formula": "Na2HoSbS4", "space_group": "P2/m", "property": "relaxed structure and formation energy", "method": {"name": "r²SCAN", "program": "our DFT code", "known_error": "On compounds of trivalent lanthanides with 4f in the core in our tests, it missed measured volumes by 1.5% and five formation enthalpies by 0.1 eV per atom on average. Its competing phases and elements may have used any of our builds. Put on one zero, their energies agreed within 0.13 meV per atom in nine of ten, but about one magnetic run in fifty ended in another state."}, "notes": ["A learned potential took the relaxation's first steps, and DFT finished it. No distortion of lower symmetry was looked for, except any that an order of spins or orbitals brings, so the crystal may be unstable against one.", "The values with spin–orbit coupling rest on a further run, with no atom moved. All the others leave it out.", "The hull is built from a list of measured and predicted phases of these elements, in the same method. Most of those were relaxed by a learned potential and then loosely by DFT, which in a few left the potential's cell as it was.", "A label such as Na1 counts that element's sites, in the structure's order.", "The formation energy is relative to bcc Na, hcp Ho (taken without spin, though weak 5d moments would lower that metal by about 20 meV per atom in r²SCAN with 4f frozen), rhombohedral Sb and orthorhombic S₈.", "Our list of phases has no other structure of this formula, so none was compared.", "Ho is calculated as trivalent, with its 4f electrons held in the core, so their moment and levels are left out. Its PAW file is pslibrary's, regenerated with an added f projector that was set by agreement with VASP.", "Holding 4f in the core leaves false steps in formation energy from one lanthanide to the next. The energy above the hull mostly cancels these steps. A frozen 4f shell overstates the lanthanides' contraction. In our r²SCAN tests against measured cells, insulators' volumes were typically 2% too large with Pr or Nd and 1 to 2% too small with Dy to Tm, against 0.5% too large with Y, La or Lu.", "The gap in r²SCAN is typically 20 to 30% too narrow, by our tests.", "Its values with spin–orbit coupling are our DFT code's without it, plus the changes that VASP finds in r²SCAN, since our DFT code can't add it with our PAW files that hold 4f electrons in the core."], "values": {"formation_energy_eV_per_atom": -1.451, "energy_above_hull_meV_per_atom": 29, "band_gap_eV": 1.78, "gap_is_direct": false, "least_direct_gap_eV": 1.95, "density_g_per_cm3": 4.24, "volume_Å3_per_atom": 22.59, "magnetic_order_without_4f_moments": "none", "formation_energy_with_spin_orbit_eV_per_atom": -1.445, "band_gap_with_spin_orbit_eV": 1.73, "least_direct_gap_with_spin_orbit_eV": 1.9, "dimensions_of_bonding": 3, "is_polar": false, "nearest_neighbours_Å": {"Ho–S": 2.73, "Sb–S": 2.75, "Na–S": 2.89}, "neighbours": {"Na1": "6 S (4 at 2.89 and 2 at 2.91 Å) [NaS₆ octahedron, angles 86 to 94°]", "Na2": "6 S (4 at 2.92 and 2 at 2.93 Å) [NaS₆ octahedron, angles 85 to 95°]", "Ho": "6 S at 2.73 Å [HoS₆ octahedron]", "Sb": "6 S (2 at 2.75 and 4 at 2.76 Å) [SbS₆ octahedron, angles 87 to 93°]", "S1": "2 Ho at 2.73 Å, 1 Sb at 2.75 Å and 3 Na (1 at 2.91 and 2 at 2.92 Å)", "S2": "1 Ho at 2.73 Å, 2 Sb at 2.76 Å and 3 Na (2 at 2.89 and 1 at 2.93 Å)"}, "shortest_distances_of_other_pairs_Å": {"Na–Na": 3.95, "Ho–Ho": 3.95, "Sb–Sb": 3.95, "Ho–Sb": 3.98}, "lowest_mixture_of_other_formulas": [{"formula": "NaHoS2", "space_group": "R-3m", "share_of_atoms": 0.5, "formation_energy_eV_per_atom": -2.152, "structure_is_from": "the Materials Project"}, {"formula": "NaSbS2", "space_group": "C2/c", "share_of_atoms": 0.5, "formation_energy_eV_per_atom": -0.808, "structure_is_from": "the Materials Project"}], "energy_above_that_mixture_meV_per_atom": 29}, "structure": {"cell": {"a": 6.901, "b": 3.955, "c": 7.002, "beta": 108.98}, "sites": [["Na", "1a", 0, 0, 0], ["Na", "1e", 0.5, 0.5, 0], ["Ho", "1f", 0, 0.5, 0.5], ["Sb", "1g", 0.5, 0, 0.5], ["S", "2m", 0.2406, 0, 0.7271], ["S", "2n", 0.2528, 0.5, 0.2698]], "relaxed_in": "r²SCAN", "before_relaxation": {"source": "a calculated one from the Alexandria database", "space_group": "P2/m", "cell": {"a": 6.934, "b": 3.976, "c": 7.067, "beta": 108.88}, "sites": [["Na", "1a", 0, 0, 0], ["Na", "1e", 0.5, 0.5, 0], ["Ho", "1f", 0, 0.5, 0.5], ["Sb", "1g", 0.5, 0, 0.5], ["S", "2m", 0.2399, 0, 0.7255], ["S", "2n", 0.2535, 0.5, 0.2713]]}}, "notes_on_the_results": {"notes": ["Through its 6 S, Na1 shares edges with 6 Na, 4 Ho and 2 Sb, and corners with 6 Sb. Through its 6 S, Na2 shares edges with 6 Na, 2 Ho and 4 Sb, and corners with 6 Ho. Through its 6 S, Ho shares edges with 6 Na, 2 Ho and 4 Sb, and corners with 6 Na. Through its 6 S, Sb shares edges with 6 Na, 4 Ho and 2 Sb, and corners with 6 Na.", "No moments survive from a start with parallel spins.", "The band gap is indirect, from the zone-boundary point k = (0, 0.5, 0) to the zone-boundary point k = (0, 0, 0.5). The least direct gap lies at the zone-boundary point k = (0.5, 0, 0). Here k is in the reciprocal axes of the conventional cell.", "In VASP's r²SCAN, the gap with spin–orbit coupling is 1.74 eV, against 1.79 eV without it."]}, "run_times": {"relaxation_and_ground_state": ["The learned potential PET-OMat, first guess at the structure, which DFT may not use (8 atoms): 7 s on 4 vCPUs (AMD EPYC).", "Our DFT code, r²SCAN single point, 2 runs (8 atoms): 11 s (54 k-points, spin-polarised) and 29 s (240 k-points) on 4 vCPUs (Intel Xeon).", "Our DFT code, r²SCAN relaxation (8 atoms, 54 k-points, 5 steps): 26 s on 4 vCPUs (Intel Xeon).", "Our DFT code, r²SCAN single point with band energies, 3 runs (8 atoms, 54 k-points): from 9 s (bands at 11 k-points) to 15 s (bands at 27 k-points) on 4 vCPUs, summing to 37 s."]}}